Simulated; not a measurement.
{"formula": "MnFe2O4", "space_group": "Fd-3m", "property": "relaxed structure and ground state", "method": {"name": "revPBE+D3", "program": "dft", "in_general": "The crystal is relaxed with density functional theory in a plane-wave PAW code, using revPBE+D3, with spin. That is revPBE, a GGA functional, with the D3(BJ) correction for dispersion forces. DFT starts from a learned potential's guess (PET-MAD or PET-OMat) where that lies near the starting structure, and from the starting structure too where the guess goes far. A few collinear magnetic orders are tried wherever a moment survives, and the relaxation keeps the starting symmetry unless such an order lowers it. All this is at 0 K, for perfectly ordered crystals, without zero-point energy, spin–orbit coupling or a Hubbard U.", "caveats": ["The ground state's runs didn't search the filling of the open d or f shell, so a state of lower energy, perhaps with a gap, may have been missed.", "It is calculated as a normal spinel, with all the Mn on the tetrahedral sites. Real samples are partly inverted."]}, "caution": "Some of these results are doubtful; see the notes after them.", "structure": {"origin_choice": 2, "cell": {"a": 8.42}, "sites": [["Mn", "8a", 0.125, 0.125, 0.125], ["Fe", "16d", 0.5, 0.5, 0.5], ["O", "32e", 0.2554, 0.2554, 0.2554]], "relaxed_in": "revPBE+D3", "starting_structure": "a measured one from the Crystallography Open Database", "before_relaxation": {"space_group": "Fd-3m", "origin_choice": 2, "cell": {"a": 8.498}, "sites": [["Mn", "8a", 0.125, 0.125, 0.125], ["Fe", "16d", 0.5, 0.5, 0.5], ["O", "32e", 0.2639, 0.2639, 0.2639]]}}, "values": {"volume_Å3_per_atom": 10.66, "density_g_per_cm3": 5.13, "formation_energy_eV_per_atom": -1.328, "band_gap_eV": 0.0, "magnetic_order": "ferrimagnetic", "net_spin_moment_μB_per_formula_unit": 5.0, "largest_atomic_spin_moment_μB": 3.62}, "measured": ["The calculation began from the structure of COD 1528316 (Antic et al., The Journal of Physical Chemistry B, 2004)."], "notes_on_the_results": {"notes": ["Relaxed MnFe₂O₄: space group Fd-3m, 14 atoms in the primitive cell, 10.66 Å³ per atom, 5.13 g/cm³", "Neighbours: Mn has 4 O at 1.90 Å [MnO₄ tetrahedron]. Fe has 6 O at 2.06 Å [FeO₆ octahedron]. O has 1 Mn at 1.90 Å and 3 Fe at 2.06 Å. The shortest Fe–Fe distance is 2.98 Å, Mn–Fe 3.49 Å and Mn–Mn 3.65 Å.", "Formation energy: −1.328 eV per atom, from antiferromagnetic γ-Mn (space group I4/mmm, not its usual form), ferromagnetic bcc Fe (space group Im-3m) and O₂ molecules.", "D3's coefficients for Mn aren't steady in this crystal. As its lengths go from 85% to 102%, their change moves D3's energy by 108 meV per atom, by the program s-dftd3. In our tests of HSE06+D3, crystals in which it moved by over 8 meV per atom typically came out 2% larger in volume than in r²SCAN+rVV10, and others 3% smaller. So this cell and its energy may be false.", "Magnetism: ferrimagnetic, with a net moment of 5.00 μB per formula unit (μ₀M = 0.781 T). Spins are parallel out to 2.98 Å, and opposed in all of the Fe–Mn pairs at 3.49 Å and in none of the Mn–Mn pairs at 3.65 Å. The moments within atomic spheres, whose radii are about 0.4 of each atom's shortest bond and so grow with it, are Mn −3.11, Fe 3.62, O 0.22 μB.", "This is the lowest state found from ten collinear starts. On the structure relaxed from parallel spins, rougher runs with fewer k-points give the states these energies in meV per Mn or Fe atom, by the share of pairs that are opposed: this order (none of Fe–Fe at 2.98 Å, all of Fe–Mn at 3.49 Å and none of Mn–Mn at 3.65 Å), 0; half of Fe–Fe at 2.98 Å, 3/4 of Fe–Mn at 3.49 Å and none of Mn–Mn at 3.65 Å, +96; 2/3 of Fe–Fe at 2.98 Å, half of Fe–Mn at 3.49 Å and half of Mn–Mn at 3.65 Å, +172. Some spins of a parallel start turned over by themselves, so there is no relaxed parallel state to compare with. The list leaves out further states, from +179 up.", "Band gap (revPBE+D3): none, as the valence and conduction bands overlap, by at least 0.10 eV. The density of states at the Fermi level, averaged over about 0.1 eV, is 0.21 per eV per atom. Its spin polarisation is 100%, in favour of the minority spin. It is a half-metal: the majority spin has a gap of 2.40 eV, with the Fermi level 0.28 eV above the gap's lower edge."], "on_the_method": {"caveats": ["D3's coefficients for Mn aren't steady in this crystal. As its lengths go from 85% to 102%, their change moves D3's energy by 108 meV per atom, by the program s-dftd3. In our tests of HSE06+D3, crystals in which it moved by over 8 meV per atom typically came out 2% larger in volume than in r²SCAN+rVV10, and others 3% smaller. So this cell and its energy may be false.", "D3's coefficients change steeply with this crystal's size, which may have given it a false cell, energy, modulus or magnetic order."]}}, "run_times": {"this_calculation": ["revPBE+D3 single point, 13 runs (spin-polarised): from 4 s (14 atoms, 5×5×5 k-mesh, light settings) to 48 s (14 atoms, 245 k-points) on 4 vCPUs, summing to 3.2 min.", "revPBE+D3 single point (28 atoms, 64 k-points, spin-polarised, light settings): 37 s on 16 vCPUs (Intel Xeon).", "revPBE+D3 relaxation (14 atoms, 6×6×6 k-mesh, spin-polarised, 9 steps): 3.5 min on 4 vCPUs (Intel Xeon).", "revPBE+D3 relaxation (14 atoms, 7×7×7 k-mesh, spin-polarised, 9 steps): 3.2 min on 16 vCPUs (Intel Xeon).", "revPBE+D3 single point with band energies, 2 runs (14 atoms, 9×9×9 k-mesh, spin-polarised): 10 s (bands at 68 k-points) and 15 s (bands at 179 k-points) on 16 vCPUs (Intel Xeon).", "revPBE+D3 single point with band energies, 3 runs (14 atoms, 9×9×9 k-mesh, spin-polarised): from 24 s (bands at 21 k-points) to 26 s (bands at 44 k-points) on 4 vCPUs (Intel Xeon), summing to 74 s.", "s-dftd3, D3 dispersion energies at several volumes (14 atoms): 1 s on 4 vCPUs (AMD EPYC).", "Together these used 1.7 vCPU-hours."]}}